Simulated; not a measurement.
{"formula": "KH2Te", "space_group": "Cmcm", "property": "relaxed structure and formation energy", "method": {"name": "r²SCAN", "program": "dft", "known_error": "On compounds other than oxides and halides in our tests, it missed measured formation enthalpies by 0.06 eV per atom and volumes by 1.6% on average. Its competing phases and elements may have used any of our builds. Put on one zero, their energies agreed within 0.13 meV per atom in nine of ten, but about one magnetic run in fifty ended in another state."}, "notes": ["A learned potential took the relaxation's first steps, and DFT finished it. No distortion of lower symmetry was looked for, except any that an order of spins or orbitals brings, so the crystal may be unstable against one.", "The values with spin–orbit coupling rest on a further run, with no atom moved. All the others leave it out.", "The hull is built from a list of measured and predicted phases of these elements, in the same method. Most of those were relaxed by a learned potential and then loosely by DFT, which in a few left the potential's cell as it was.", "The formation energy leaves out zero-point energy, which matters with so much hydrogen.", "The formation energy is relative to bcc K, H₂ molecules and trigonal Te.", "Our list of phases has no other structure of this formula, so none was compared."], "caution": "Some of these results are doubtful; see the notes after them.", "structure": {"cell": {"a": 5.36, "b": 12.183, "c": 5.78}, "sites": [["K", "4c", 0, 0.1319, 0.25], ["H", "8f", 0, 0.2688, 0.6854], ["Te", "4c", 0, 0.4548, 0.25]], "relaxed_in": "r²SCAN", "before_relaxation": {"source": "a calculated one from the Alexandria database", "space_group": "Cmcm", "cell": {"a": 5.383, "b": 12.071, "c": 5.763}, "sites": [["K", "4c", 0, 0.1326, 0.25], ["H", "8f", 0, 0.2682, 0.6844], ["Te", "4c", 0, 0.4554, 0.25]]}}, "values": {"formation_energy_eV_per_atom": -0.428, "energy_above_hull_meV_per_atom": 81, "cohesive_energy_eV_per_atom": 2.38, "band_gap_eV": 0.0, "states_at_fermi_level_per_eV_per_atom": 0.07, "unenhanced_sommerfeld_coefficient_mJ_per_K2_per_mol_of_atoms": 0.16, "density_g_per_cm3": 2.97, "volume_Å3_per_atom": 23.59, "magnetic_order": "none", "formation_energy_with_spin_orbit_eV_per_atom": -0.426, "band_gap_with_spin_orbit_eV": 0.0, "states_at_fermi_level_with_spin_orbit_per_eV_per_atom": 0.07, "dimensions_of_bonding": 3, "is_polar": false, "nearest_neighbours_Å": {"H–H": 0.75, "K–H": 2.96, "Te–Te": 3.09}, "neighbours": {"K": "6 H (4 at 2.96 and 2 at 3.02 Å) and 2 Te at 3.44 Å (Te–K–Te 102°) [1 more Te at 3.93 Å]", "H": "1 H at 0.75 Å and 3 K (2 at 2.96 and 1 at 3.02 Å)", "Te": "2 Te at 3.09 Å (138° apart) and 2 K at 3.44 Å"}, "lowest_mixture_of_other_formulas": [{"formula": "K2Te2", "space_group": "P6_3/mmc", "share_of_atoms": 0.5, "formation_energy_eV_per_atom": -1.018, "structure_is_from": "the Materials Project"}, {"formula": "H2", "share_of_atoms": 0.5}], "energy_above_that_mixture_meV_per_atom": 81}, "notes_on_the_results": {"notes": ["The states at the Fermi level are averaged over about 0.1 eV. Its bands overlap so little that this average may be what gives it most of them, so they and the Sommerfeld coefficient are only rough.", "No moments survive from a start with parallel spins. The first, coarse run had moments, which died in the relaxation.", "It has no gap, as the valence and conduction bands overlap, by at least 0.17 eV.", "With spin–orbit coupling it has no gap, as the valence and conduction bands overlap by at least 0.17 eV. Without it there is none, as they overlap by at least 0.17 eV. The two overlaps come from different k-points, so a change in them needn't all be the coupling's.", "Its bands, in r²SCAN, touch or overlap only slightly, and that functional can close a real gap."]}, "run_times": {"relaxation_and_ground_state": ["The learned potential PET-MAD, first guess at the structure, which DFT may not use (8 atoms): 17 s on 4 vCPUs (Intel Xeon).", "r²SCAN single point, 3 runs (8 atoms): from 8 s (162 k-points, light settings) to 14 s (162 k-points, spin-polarised, light settings) on 4 vCPUs (Intel Xeon), summing to 31 s.", "r²SCAN relaxation, 3 runs (8 atoms): from 8 s (480 k-points, 2 steps) to 24 s (200 k-points, spin-polarised, 8 steps) on 16 vCPUs (Intel Xeon), summing to 50 s.", "r²SCAN single point with band energies, 2 runs (8 atoms, 300 k-points): 13 s (bands at 207 k-points) and 22 s (bands at 662 k-points) on 16 vCPUs (Intel Xeon).", "r²SCAN single point with band energies (8 atoms, 300 k-points, bands at 13 k-points): 14 s on 4 vCPUs (Intel Xeon).", "r²SCAN single point with density of states (8 atoms, 135 k-points, 1,080-point k-mesh for the density of states): 8 s on 16 vCPUs (Intel Xeon).", "r²SCAN+SOC single point with density of states (8 atoms, 135 k-points, 1,080-point k-mesh for the density of states): 15 s on 16 vCPUs (Intel Xeon).", "r²SCAN+SOC single point with band energies (8 atoms, 135 k-points, bands at 12 k-points): 5 s on 16 vCPUs (Intel Xeon).", "Together these used 34 vCPU-minutes."]}}